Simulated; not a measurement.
{"formula": "WS2", "space_group": "P6_3/mmc", "property": "a dopant's or impurity's charge states, levels and formation energy", "of": {"defect": "Te on S's site"}, "series": ["Guests on S's site in WS2 (P6_3/mmc)", "Te on S's site in different crystals"], "results": {"r²SCAN+rVV10": {"method": {"name": "r²SCAN+rVV10 supercell at one k-point, searched from several starting structures in PBEsol, corrected for its size, and set against HSE06's band edges, with the energies of the states that are stable or nearly so from a larger supercell of 114 atoms at four k-points", "program": "VASP 6.6.1 for the supercells and the alignment of the band edges, and our DFT code for the host's permittivities, gap in HSE06 and competing phases, with our own scripts for the search, the relaxations and the size correction", "known_error": "As it's run here, against 16 measured levels of s and p elements on a site (12 in Si or Ge), this method was 0.09 eV off on average, or 7% of the gap (34% at worst), where guessing mid-gap is 31% off. That passed our mark. It gave no value for 2 more. The tests of the method as it's run here weren't blind: the calculation, and our rules for which values count, were refined after results on those cases had been seen, though nothing was fitted to them. Formation energies were checked only for 8 interstitial 3d metals in Si, and were 0.43 eV (16%) from measured ones on average, and mostly too low.", "formation_energies": "They are VASP's, all raised by 0.03 eV, which is our DFT code's difference from it on single points at a charge of 0, each with its own elements. That is because VASP's PAW files here are lighter."}, "values": {"host_band_gap_in_HSE06_eV": 1.58, "stable_charges": [0], "transition_levels": [], "formation_energy_with_fermi_level_at_valence_band_top_eV": {"0": 0.3}, "formation_energy_with_fermi_level_in_mid_gap_eV": 0.3, "growth_for_these_energies": {"favours_the_defect": "most", "chemical_potentials_from_elements_at_0_K_eV": {"Te": -0.17, "S": -1.37}, "in_equilibrium_with": ["solid WTe₂ from the Materials Project"]}}, "bader_charges": {"method": "Bader's partition of r²SCAN+rVV10's density in our DFT code, on VASP's structures and spins, in units of e. They are usually much smaller than formal charges.", "by_the_cell's_charge": {"0": {"guest": -0.11, "atom_that_it_replaces": -0.73, "nearest_neighbours": [{"element": "W", "count": 3, "mean_charge": 1.32, "in_the_perfect_crystal": 1.46}, {"element": "S", "count": 6, "mean_charge": -0.75, "in_the_perfect_crystal": -0.73}]}}}, "second_code": {"method": "Our DFT code repeated the stable states in r²SCAN+rVV10 as single points on VASP's structures and spins, with its own PAW files and its own energies of the elements. It then searched each for a lower electronic state, with the spin free and the atoms held. The structures, the band edges, any change in a larger supercell and any hydrogen-like estimate are taken from the first calculation, so those aren't checked.", "formation_energy_from_the_elements_in_mid_gap": {"VASP_eV": 1.47, "dft_eV": 1.5, "difference_as_percent": 2.0}, "search_by_charge": {"0": "It found no state more than 0.05 eV lower."}}}, "HSE06": {"method": {"name": "HSE06 supercell at one k-point, with the atoms relaxed from where r²SCAN+rVV10 left them after a search in PBEsol, and corrected for its size, with r²SCAN+rVV10's changes of energy in a larger supercell of 114 atoms at four k-points", "program": "Our DFT code, after the semilocal runs in VASP 6.6.1, with our own scripts for the search, the relaxations and the size correction", "known_error": "As it's run here, against 18 measured levels of s and p elements on a site (13 in Si or Ge), this method was 0.08 eV off on average, or 9% of the gap (36% at worst), and mostly too high, where guessing mid-gap is 32% off. That passed our mark. The tests of the method as it's run here weren't blind: the calculation, and our rules for which values count, were refined after results on those cases had been seen, though nothing was fitted to them."}, "values": {"host_band_gap_eV": 1.59, "stable_charges": [0], "transition_levels": []}}, "DD-RSH-CAM": {"method": {"name": "DD-RSH-CAM supercell at one k-point, with the atoms relaxed from where r²SCAN+rVV10 left them after a search in PBEsol, and corrected for its size, with r²SCAN+rVV10's changes of energy in a larger supercell of 114 atoms at four k-points", "program": "Our DFT code, after the semilocal runs in VASP 6.6.1, with our own scripts for the search, the relaxations and the size correction", "known_error": "As it's run here, against 16 measured levels of s and p elements on a site (13 in Si or Ge), this method was 0.10 eV off on average, or 10% of the gap (42% at worst), and mostly too high, where guessing mid-gap is 31% off. That passed our mark. It gave no value for 2 more. The tests of the method as it's run here weren't blind: the calculation, and our rules for which values count, were refined after results on those cases had been seen, though nothing was fitted to them."}, "values": {"host_band_gap_eV": 1.62, "stable_charges": [0], "transition_levels": []}}}, "agreement": "The functionals r²SCAN+rVV10, HSE06 and DD-RSH-CAM agree that this defect stays neutral, with no donor or acceptor level. These results aren't independent: the hybrids start from r²SCAN+rVV10's structures and spins, or from each other's, and try no other charge, and r²SCAN+rVV10 takes HSE06's band edges.", "formation_energy_from_the_elements_in_mid_gap": {"about": "The guest comes from its element at 0 K, and any atom that it replaces returns to its own, so no compound limits their chemical potentials. The Fermi level is in the middle of HSE06's gap, and each method has its own lowest charge there. The elements have r²SCAN's structures and magnetic orders in each method, but for weak moments and moves worth under 0.05 eV, and any change that r²SCAN found in a larger supercell is added in each. Unless it's noted otherwise, the r²SCAN and rev-vdW-DF2 values are VASP's, shifted by our DFT code's difference from it on single points in r²SCAN. The HSE06 value comes from the same code and supercells as its levels, with no dispersion forces. The rev-vdW-DF2 value comes from single points in VASP on r²SCAN's structures and spins, at each charge within 0.5 eV of the lowest in r²SCAN. HSE06's and rev-vdW-DF2's formation energies haven't been checked against measurements.", "r²SCAN+rVV10": {"program": "VASP, shifted towards our DFT code", "charge": 0, "energy_eV": 1.5}, "HSE06": {"program": "our DFT code", "charge": 0, "energy_eV": 1.43, "by_charge_with_fermi_level_at_valence_band_top_eV": {"0": 1.43}}, "rev-vdW-DF2": {"program": "VASP, shifted towards our DFT code", "charge": 0, "energy_eV": 1.46}, "agreement": {"on_the_sign": "they agree", "spread_eV": 0.07, "spread_as_percent_of_the_mean_size": 5}}, "explaining_quantities": {"about": "These are for the first supercell, and the charges that came out stable, except those whose energy is only an estimate. Each functional relaxes from the last one's structure, and stops once it's predicted to gain under 8 meV more (16 in r²SCAN, after its first step), so distances may be a few hundredths of an Å off its own minimum, or still the last one's. One k-point can split bonds that should be equal, by as much as 6% for a soft centre in a narrow gap, and so a splitting of that size doesn't show a real distortion. A guest's move off its site may be false too. Orbitals are Kohn–Sham ones at the supercell's one k-point, which misses the band edges, and count from that functional's own valence-band top with no correction for the cell's charge, so they aren't transition levels. The nearest atoms needn't all be bonded.", "host_band_edges_on_r²SCAN+rVV10's_structure_with_the_mean_potentials_aligned": {"r²SCAN+rVV10": {"valence_band_top_eV": 0.0, "conduction_band_bottom_eV": 1.15}, "HSE06": {"valence_band_top_eV": -0.25, "conduction_band_bottom_eV": 1.33}}, "host_static_permittivity_in_r²SCAN_principal_values": [5.4, 13.3, 13.3], "r²SCAN+rVV10": {"moments_and_shares": "within VASP's atomic spheres", "nearest_atoms_of_the_replaced_atom_Å": {"W": [2.4, 2.41, 2.41]}, "by_charge": {"0": {"no_atom_moved_in_this_functional": true, "nearest_atoms_Å": {"W": [2.69, 2.7, 2.7], "S": [3.22, 3.22, 3.22, 3.22, 3.23, 3.23, 3.35, 3.35, 3.35]}, "guest_off_its_site_Å": 0.34, "largest_move_of_a_host_atom_Å": 0.07, "the_cell's_moment_μB": 0, "highest_filled_orbital": {"eV": -0.31, "percent_on_the_guest": 1}, "lowest_empty_orbital": {"eV": 1.5, "percent_on_the_guest": 2}}}}, "HSE06": {"moments_and_shares": "Hirshfeld's and Voronoi's, in our DFT code", "nearest_atoms_of_the_replaced_atom_Å": {"W": [2.39, 2.4, 2.4]}, "by_charge": {"0": {"no_atom_moved_in_this_functional": true, "nearest_atoms_Å": {"W": [2.68, 2.69, 2.69], "S": [3.22, 3.22, 3.22, 3.22, 3.23, 3.23]}, "guest_off_its_site_Å": 0.34, "largest_move_of_a_host_atom_Å": 0.07, "the_cell's_moment_μB": 0, "highest_filled_orbital": {"eV": -0.36, "percent_on_the_guest": 1}, "lowest_empty_orbital": {"eV": 1.94, "percent_on_the_guest": 4}}}}, "DD-RSH-CAM": {"moments_and_shares": "Hirshfeld's and Voronoi's, in our DFT code", "nearest_atoms_of_the_replaced_atom_Å": {"W": [2.39, 2.4, 2.4]}, "by_charge": {"0": {"no_atom_moved_in_this_functional": true, "nearest_atoms_Å": {"W": [2.68, 2.69, 2.69], "S": [3.22, 3.22, 3.22, 3.22, 3.23, 3.23]}, "guest_off_its_site_Å": 0.34, "largest_move_of_a_host_atom_Å": 0.07, "the_cell's_moment_μB": 0, "highest_filled_orbital": {"eV": -0.34, "percent_on_the_guest": 1}, "lowest_empty_orbital": {"eV": 1.98, "percent_on_the_guest": 4}}}}}, "structure": {"host": {"relaxed_in": "r²SCAN+rVV10", "relaxed_by": "our DFT code", "cell": {"a": 3.17, "c": 12.494}, "sites": [["W", "2c", "1/3", "2/3", 0.25], ["S", "4f", "1/3", "2/3", 0.6249]], "starting_structure": "a measured one from the Crystallography Open Database"}, "defect_in_r²SCAN+rVV10": {"supercell_vectors_Å": [[9.511, 0.0, 0.0], [4.756, 8.237, 0.0], [0.0, 0.0, 12.494]], "the_16_nearest_atoms_from_the_guest_by_charge_Å": {"0": [["W", -1.61, -0.93, 1.94], ["W", 1.62, -0.94, 1.94], ["W", 0.0, 1.87, 1.95], ["S", 1.59, 2.76, 0.4], ["S", 3.19, 0.0, 0.4], ["S", -3.2, -0.01, 0.4], ["S", -1.6, 2.77, 0.4], ["S", 1.6, -2.78, 0.4], ["S", -1.6, -2.77, 0.4], ["S", 0.0, 1.84, -2.8], ["S", 1.6, -0.92, -2.8], ["S", -1.6, -0.92, -2.8], ["S", 0.0, 0.0, 3.45], ["W", -3.17, 1.83, 1.95], ["W", 3.17, 1.83, 1.95], ["W", 0.0, -3.66, 1.95]]}}}, "notes": {"on all the methods": ["Charges from +2 to −2 were calculated, in a supercell of 54 atoms whose images lie 9.5 Å apart. There, at one mean-value k-point, away from Γ, VASP relaxed 19 defect structures with PBEsol, and then, with r²SCAN+rVV10, the best at each charge that the defect held. A relaxation stops, often at its first step in the second functional, once it is predicted to gain under 4 meV more in the first or 8 meV in the second (16 after its first step), and that gain is counted. One that runs out of steps may have up to 50 meV left. The size correction (after Kumagai and Oba) uses a static permittivity of 5.4 to 13.3 by axis. That correction takes the crystal as uniform, and served for the search's comparisons of sites, structures and spins in PBEsol and r²SCAN+rVV10, and for relaxation energies. For the formation energies and levels it was then replaced, in each functional and supercell, by a like correction for a Gaussian charge in a stack of dielectric slabs, one for each layer, with 0.8 Å of vacuum between them and the same overall permittivities. That includes a dipole across the nearest gap between layers, whose size was matched to the far atoms' potentials. None of the tests against measurements used the slabs. Of the structures in PBEsol, 4 began from random distortions, at a charge of 0. Where PBEsol left other forms near the best there, the lowest few were relaxed in r²SCAN+rVV10 too. That stage found no clearly lower state that is counted.", "Each layer's mean position in its plane was held, since in a supercell one defect can make whole layers slide, as it couldn't in a large crystal.", "An electron that might trap itself beside it wasn't sought.", "Only the nearest neighbours are listed, so longer bonds may be left out.", "Every value leaves out spin–orbit coupling, which in r²SCAN+rVV10 narrows the host's gap by 0.05 eV (4%).", "The host was relaxed with its symmetry kept. On a coarser k-mesh that both codes took, VASP's gap with the supercell's PAW files differs from our DFT code's in HSE06 by +0.033 eV (+2.1%), and in DD-RSH-CAM by +0.042 eV (+2.6%). The conduction-band bottom is set by our DFT code's gap, so depths below it from VASP's cells would change by as much against VASP's own.", "DD-RSH-CAM's share of exact exchange comes from the electronic permittivity in r²SCAN, and wasn't made self-consistent. Fitted to the screening in the random-phase approximation on r²SCAN's bands, its inverse range is 1.40 Å⁻¹.", "The search can still miss a lower structure. In 91 settled defects of a random sample, twelve further random starting structures at each charge that they held lowered the least energy at some Fermi level by over 0.1 eV in 11, in r²SCAN's first supercell. The median of those falls was 0.4 eV (17% of the gap), and the largest 1.9 eV. Counting unstable charges too, 27 of 424 states fell by over 0.1 eV. This record's values include no such further random structures.", "To scale any error here, 0.1 eV is 6.3% of this crystal's gap in HSE06. The tests and other runs of ours that the methods' notes cite mostly used earlier builds of the programs."], "on r²SCAN+rVV10": ["Aligned by the mean electrostatic potential, HSE06's valence-band top lies 0.25 eV below r²SCAN+rVV10's, and its conduction-band bottom 0.19 eV above r²SCAN+rVV10's, whose gap is 1.15 eV with the supercell's settings. Unless it is said below, a deep level stays put while those edges move, so its depth changes by that edge's shift.", "With r²SCAN+rVV10, VASP also relaxed the states that are stable or nearly so in a larger supercell, of 114 atoms whose images lie 13.8 Å apart, and corrected them likewise. That changed their energies by 0.00 eV at 0. In that cell they and the perfect crystal were last relaxed with four k-points in place of one, which by itself changed their energies by up to 0.01 eV. The results include those changes, while the structures are the first cell's. Any other charge takes the change of the nearest one that was repeated. Counting from the valence-band top, the first cell alone gave no level in the gap.", "The defect is neutral at every Fermi level, with no level in the gap.", "At a charge of 0, it has 3 W at 2.70 Å and 6 S at 3.22 Å, where S had 3 W at 2.41 Å and 6 S at 3.17 Å, and lies 0.3 Å off the site.", "The supercell's shape and volume were held, and the strain around this Te reaches its images, so the formation energies may be too high or too low.", "The chemical potentials rest on energies at 0 K in r²SCAN+rVV10, by our DFT code, of the elements, the host and any competing phases, each relaxed within its symmetry and searched for lower magnetic states in small cells. Those phases were picked from lists of known and predicted crystals by earlier calculations and learned potentials' estimates, so one may have been missed. Unmeasured cells that seem to be only the host with a little of the guest weren't counted.", "The formation energy depends only on the difference between the two chemical potentials, and other pairs may give the same."], "on HSE06": ["Our DFT code then relaxed the perfect cell and one of the defect's structures in HSE06, on the same lattice but without dispersion forces. The perfect cell's atoms moved by up to 0.01 Å, which gained 0.04 eV, and the defect's structures were given the same moves beforehand. The valence-band top and the gap of 1.59 eV are HSE06's by our DFT code for the crystal's own cell, whose atoms were relaxed likewise, but on a k-mesh and with its symmetry kept. That widened the gap by 0.01 eV.", "At each structure's end our DFT code searched for a lower electronic state, with the net spin free. The atoms were held in that search, so it can miss a state that is lower only once they have moved. For the states that count it found none more than 0.03 eV lower.", "With r²SCAN+rVV10, VASP also relaxed the states that are stable or nearly so in a larger supercell, of 114 atoms whose images lie 13.8 Å apart, and corrected them likewise. That changed their energies by 0.00 eV at 0. In that cell they and the perfect crystal were last relaxed with four k-points in place of one, which by itself changed their energies by up to 0.01 eV. HSE06 wasn't run in that cell, and its energies at those charges are given the same changes. Any other charge takes the change of the nearest one that was repeated.", "The defect is neutral at every Fermi level, with no level found in the gap. No positive state was found to be stable in the gap. No negative state was found to be stable in the gap.", "Counting from the valence-band top, the study from r²SCAN+rVV10's energies, in HSE06's gap of 1.58 eV on r²SCAN's structure, has no level in the gap.", "At a charge of 0, it has 3 W at 2.69 Å and 6 S at 3.22 Å, where S had 3 W at 2.40 Å and 6 S at 3.17 Å, and lies 0.3 Å off the site.", "The defect's own relaxation in HSE06 gained 0.00 eV at 0."], "on DD-RSH-CAM": ["Our DFT code then relaxed the perfect cell and one of the defect's structures in DD-RSH-CAM, on the same lattice but without dispersion forces. The perfect cell's atoms moved by up to 0.01 Å, which gained 0.03 eV, and the defect's structures were given the same moves beforehand. The valence-band top and the gap of 1.62 eV are DD-RSH-CAM's by our DFT code for the crystal's own cell, whose atoms were relaxed likewise, but on a k-mesh and with its symmetry kept. That widened the gap by 0.01 eV. DD-RSH-CAM's share of exact exchange falls from 100% at short range to 9% at long range, which is the inverse of the crystal's electronic permittivity, and is half way between at 0.3 Å. Where a band edge is made of d levels whose shell isn't full, DD-RSH-CAM's gap can be far too wide: by 1 to 3 eV in the monoxides from MnO to NiO (Liu et al., 2020, J. Phys.: Condens. Matter 32, 015502). In our tests it is 0.7 eV too wide in TiO₂, whose shell is empty, and in LiCoO₂, whose cobalt has no moment, it is 6.5 eV where HSE06 gives 4.2.", "At each structure's end our DFT code searched for a lower electronic state, with the net spin free. The atoms were held in that search, so it can miss a state that is lower only once they have moved. For the states that count it found none more than 0.03 eV lower.", "With r²SCAN+rVV10, VASP also relaxed the states that are stable or nearly so in a larger supercell, of 114 atoms whose images lie 13.8 Å apart, and corrected them likewise. That changed their energies by 0.00 eV at 0. In that cell they and the perfect crystal were last relaxed with four k-points in place of one, which by itself changed their energies by up to 0.01 eV. DD-RSH-CAM wasn't run in that cell, and its energies at those charges are given the same changes. Any other charge takes the change of the nearest one that was repeated.", "The defect is neutral at every Fermi level, with no level found in the gap. No positive state was found to be stable in the gap. No negative state was found to be stable in the gap.", "Counting from the valence-band top, the study from r²SCAN+rVV10's energies, in HSE06's gap of 1.6 eV, has no level in the gap.", "At a charge of 0, it has 3 W at 2.69 Å and 6 S at 3.22 Å, where S had 3 W at 2.40 Å and 6 S at 3.17 Å, and lies 0.3 Å off the site.", "The defect's own relaxation in DD-RSH-CAM gained 0.00 eV at 0."]}, "run_times": ["HSE06 single point, with a search for lower states, in our DFT code (54 atoms): 169 s on 8 vCPUs (AMD EPYC).", "HSE06 relaxation, with a search for lower states, in our DFT code (54 atoms): 97 s on 8 vCPUs (AMD EPYC).", "HSE06 band edges of the host in our DFT code (6 atoms): 5 s on 16 vCPUs (AMD EPYC).", "HSE06 relaxation of the host's own cell in our DFT code (6 atoms): 15 s on 8 vCPUs (AMD EPYC).", "HSE06 band edges of the host in our DFT code (6 atoms): 19 s on 8 vCPUs (AMD EPYC).", "HSE06 relaxation, with a search for lower states, in our DFT code (54 atoms): 19 s on one H200.", "DD-RSH-CAM single point, with a search for lower states, in our DFT code (54 atoms): 373 s on 8 vCPUs (AMD EPYC).", "DD-RSH-CAM relaxation, with a search for lower states, in our DFT code (54 atoms): 121 s on 8 vCPUs (AMD EPYC).", "DD-RSH-CAM band edges of the host in our DFT code (6 atoms): 8 s on 16 vCPUs (AMD EPYC).", "DD-RSH-CAM relaxation of the host's own cell in our DFT code (6 atoms): 13 s on 8 vCPUs (AMD EPYC).", "DD-RSH-CAM band edges of the host in our DFT code (6 atoms): 12 s on 8 vCPUs (AMD EPYC).", "DD-RSH-CAM relaxation, with a search for lower states, in our DFT code (54 atoms): 29 s on one H200.", "HSE06 single point of a reference in our DFT code, 2 runs (3 to 32 atoms): 26 to 120 s each on 8 vCPUs (AMD EPYC, Intel Xeon).", "r²SCAN+rVV10 single point, with a search for lower states, in our DFT code, 2 runs (54 atoms): 24 s each on 8 vCPUs (AMD EPYC).", "r²SCAN+rVV10 single point of a reference in our DFT code, 2 runs (3 to 32 atoms): 5 s each on 8 vCPUs (AMD EPYC)."]}